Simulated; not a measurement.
{"formula": "MnAl", "space_group": "P4/mmm", "property": "magnetic ground state among collinear orders", "method": {"name": "r²SCAN", "program": "dft", "known_error": "On metals of V to Ni other than oxides and halides in our tests, it told rightly whether a magnet has a net moment or is an antiferromagnet in 82 of 96, made strong magnets' net moments 14% too large on average, and gave moments to 13 of 22 that have no magnetic order."}, "notes": ["The moments are spins alone, and a site's is that within a sphere whose radius is about 0.4 of its atom's shortest bond.", "r²SCAN can give a metal moments that are too large, or that the real one lacks, and can choose the wrong order.", "r²SCAN's large moments on Mn made several metals' volumes over 5% too large in our tests."], "caution": "Some of these results are doubtful; see the notes after them.", "values": {"magnetic_order": "antiferromagnetic", "kind_of_order_is_decided_in_this_method": true, "net_moment_μB_per_formula_unit": 0.0, "site_moments_μB": {"Mn": [3.16, -3.16]}, "list_of_orders_from_another_structure_or_filling": [{"order": "parallel spins", "energy_meV_per_magnetic_atom": 0}, {"order": "spins opposed in 2/3 of the Mn–Mn pairs at 3.03 Å", "energy_meV_per_magnetic_atom": 39}, {"order": "spins opposed in half of the Mn–Mn pairs at 3.03 Å", "energy_meV_per_magnetic_atom": 62}, {"order": "the ground state's order (spins opposed in 1/3 of the Mn–Mn pairs at 3.03 Å)", "energy_meV_per_magnetic_atom": 64}, {"order": "spins opposed in all of the Mn–Mn pairs at 3.03 Å", "energy_meV_per_magnetic_atom": 274}]}, "structure": {"cell": {"a": 2.784, "c": 3.583}, "sites": [["Mn", "1a", 0, 0, 0], ["Al", "1d", 0.5, 0.5, 0.5]], "relaxed_in": "r²SCAN", "starting_structure": "a calculated one from the Materials Project"}, "measured": ["The measured magnetic order is ferromagnetic (quoted by Kota and Sakuma, arXiv:1307.5961, 2013).", "A real order can be non-collinear, or repeat over a longer distance than any of the few arrangements that are calculated."], "ground_state": {"method": "r²SCAN", "program": "dft", "energy_above_hull_meV_per_atom": 0}, "notes_on_the_results": {"notes": ["By their coarse meshes of k-points, the list's energies can be several meV off.", "The runs in the list of orders had another structure, spin state or filling of the orbitals than the ground state, so their energies don't measure the coupling of its spins.", "The crystal's relaxation began in space group Pm-3m with 2 atoms in the primitive cell, and didn't keep that symmetry.", "Spins are parallel out to 2.78 Å, and opposed in all of the Mn–Mn pairs at 3.58 Å and in none at 3.94 Å. The spins form alternating (001) layers, 3.6 Å apart. In the usual cubic axes of the undistorted crystal, they are (100) layers.", "This is the lowest state found from six collinear starts. The list's distances and energies, per Mn, are from rougher runs with fewer k-points, on the structure to which parallel spins first relaxed. With the two compared states relaxed and with the full k-points, this state lies 47 meV per Mn below parallel spins. The list leaves out further states, from +82 up.", "This order ends lower than in the list, after a relaxation that strains the crystal by up to 16.7%.", "Parallel spins gain 67 meV per Mn by a distortion that changes the crystal's symmetry, to which an opposed order led, and the comparison allows for that."]}}